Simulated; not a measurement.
{"formula": "Sc2Ag4Zn3", "space_group": "Fmmm", "property": "relaxed structure and formation energy", "method": {"name": "r²SCAN", "program": "dft", "known_error": "On alloys and other crystals with few anions or none in our tests, it missed measured formation enthalpies by 0.05 eV per atom and volumes by 1.5% on average. Its competing phases and elements may have used any of our builds. Put on one zero, their energies agreed within 0.13 meV per atom in nine of ten, but about one magnetic run in fifty ended in another state."}, "notes": ["A learned potential took the relaxation's first steps, and DFT finished it. No distortion of lower symmetry was looked for, except any that an order of spins or orbitals brings, so the crystal may be unstable against one.", "The hull is built from a list of measured and predicted phases of these elements, in the same method. Most of those were relaxed by a learned potential and then loosely by DFT, which in a few left the potential's cell as it was.", "In our tests the cohesive energies of 22 transition metals missed by 0.4 eV per atom on average, and a compound carries its elements' errors in proportion.", "The states at the Fermi level are averaged over about 0.1 eV.", "A label such as Zn1 counts that element's sites, in the structure's order.", "The formation energy is relative to hcp Sc (ferromagnetic in r²SCAN, unlike the real metal; the moments lower that metal by about 40 meV per Sc atom), fcc Ag and hcp Zn.", "Our list of phases has no other structure of this formula, so none was compared."], "caution": "Some of these results are doubtful; see the notes after them.", "values": {"formation_energy_eV_per_atom": -0.277, "energy_above_hull_meV_per_atom": 0, "cohesive_energy_eV_per_atom": 2.94, "band_gap_eV": 0.0, "states_at_fermi_level_per_eV_per_atom": 0.53, "unenhanced_sommerfeld_coefficient_mJ_per_K2_per_mol_of_atoms": 1.26, "density_g_per_cm3": 7.79, "volume_Å3_per_atom": 16.99, "magnetic_order": "none", "dimensions_of_bonding": 3, "is_polar": false, "nearest_neighbours_Å": {"Zn–Zn": 2.51, "Ag–Ag": 2.66, "Sc–Ag": 2.95}, "neighbours": {"Sc": "8 Ag (4 at 2.95, 2 at 3.05 and 2 at 3.18 Å), 6 Zn (2 at 3.02 and 4 at 3.09 Å) and 1 Sc at 3.38 Å", "Ag": "6 Ag at 2.66 to 3.24 Å, 3 Zn (1 at 2.74 and 2 at 2.79 Å) and 4 Sc (2 at 2.95, 1 at 3.05 and 1 at 3.18 Å)", "Zn1": "4 Zn at 2.59 Å, 4 Ag at 2.74 Å and 4 Sc at 3.02 Å [icosahedron]", "Zn2": "4 Zn (2 at 2.51 and 2 at 2.59 Å), 4 Ag at 2.79 Å and 4 Sc at 3.09 Å [icosahedron]"}, "lowest_mixture_of_other_formulas": [{"formula": "ScAg4", "space_group": "I4/m", "share_of_atoms": 0.556, "formation_energy_eV_per_atom": -0.187, "structure_is_from": "the Materials Project"}, {"formula": "ScZn3", "space_group": "Pnma", "share_of_atoms": 0.444, "formation_energy_eV_per_atom": -0.359, "structure_is_by_analogy": true}], "energy_above_that_mixture_meV_per_atom": -13}, "structure": {"cell": {"a": 5.018, "b": 9.054, "c": 13.465}, "sites": [["Sc", "8i", 0, 0, 0.3746], ["Ag", "16m", 0, 0.1565, 0.1738], ["Zn", "4a", 0, 0, 0], ["Zn", "8e", 0.25, 0.25, 0]], "relaxed_in": "r²SCAN", "before_relaxation": {"source": "a guess, made by putting other elements into another crystal's structure, and relaxing or resizing it with learned potentials", "space_group": "Fmmm", "cell": {"a": 5.022, "b": 9.03, "c": 13.562}, "sites": [["Sc", "8i", 0, 0, 0.3713], ["Ag", "16m", 0, 0.1574, 0.1731], ["Zn", "4a", 0, 0, 0], ["Zn", "8e", 0.25, 0.25, 0]]}}, "notes_on_the_results": {"notes": ["In a separate calculation of its elastic constants at 0 K, a strain lowered the structure's energy, so it came out mechanically unstable. These values are for it undistorted.", "The relaxed crystal is itself among the listed phases, one built by analogy with a form of Y₂Ag₄Zn₃.", "No lower state came from starting with parallel or opposed spins."]}, "run_times": {"relaxation_and_ground_state": ["The learned potential PET-MAD, first guess at the structure, which DFT may not use (9 atoms): 14 s on 4 vCPUs (AMD EPYC).", "r²SCAN single point, 7 runs (9 atoms): from 13 s (75 k-points, spin-polarised) to 31 s (648 k-points) on 4 vCPUs (AMD EPYC), summing to 2.4 min.", "r²SCAN single point, 4 runs (18 atoms, 120 k-points, spin-polarised, light settings): 13 to 18 s each on 16 vCPUs (AMD EPYC), summing to 62 s.", "r²SCAN relaxation (9 atoms, 240 k-points, 5 steps): 13 s on 16 vCPUs (AMD EPYC).", "r²SCAN single point with band energies (9 atoms, 324 k-points, bands at 282 k-points): 16 s on 16 vCPUs (AMD EPYC).", "Together these used 35 vCPU-minutes."]}}